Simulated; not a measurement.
{"formula": "Rb2Se2", "space_group": "P-62m", "property": "Seebeck coefficient against doping and temperature", "of": {"carriers": "electrons"}, "method": {"name": "Boltzmann equation at a constant relaxation time, on r²SCAN's bands with spin–orbit coupling and without rVV10", "program": "The DFT code and BoltzTraP2 26.3.1", "known_error": "In our only tests with gaps over 1 eV in r²SCAN, on three oxides and TiCoSb, whose gaps reach 2.2 eV, it fell short of all 14 measured coefficients, typically by a third. Our checks add no k-points between the lines that a note describes, so a value can occasionally be off by several times what they show, above all where many bands cross near an edge, as in a supercell."}, "notes": ["Each mass is that of one parabolic band with as many electrons and the same conductivity or Seebeck coefficient. Those are of the electrons alone, and count the undoped crystal's own among them.", "While one sign of carrier conducts, the coefficient depends on how the relaxation time changes with energy, and not on its length. The second set of values has scattering in proportion to the density of states, which in doped crystals missed measurements by more, nearly always falling short, and sometimes had the wrong sign.", "Doping only moves the Fermi level in the static crystal's bands, which is crude at 10²¹ per cm³. Phonon drag and polarons are left out, and whether the crystal can be so doped or so heated isn't calculated.", "The remaining notes are on the crystal's structure and ground state.", "A real form can lie above another if it is made at high pressure or temperature. DFT can also misrank two forms, as r²SCAN puts rutile above anatase, and hcp Co above bcc.", "The gap in r²SCAN+rVV10 is typically 20 to 30% too narrow, by our tests."], "caution": "Some of these results are doubtful; see the notes after them.", "values": {"net_doping_per_cm3": [1e+18, 1e+19, 1e+20, 1e+21], "seebeck_coefficient_microvolt_per_K": {"300 K": [-482, -288, -127, -62], "600 K": [-604, -407, -226, -98], "900 K": [-652, -478, -288, -122]}, "seebeck_coefficient_with_scattering_by_density_of_states_microvolt_per_K": {"300 K": [-421, -228, -70, -30], "600 K": [-519, -322, -143, -77], "900 K": [-584, -397, -212, -114]}, "seebeck_coefficient_by_axis_microvolt_per_K": {"a": {"300 K": [-460, -264, -91, -4], "600 K": [-536, -338, -147, -3], "900 K": [-542, -383, -188, -17]}, "c": {"300 K": [-485, -291, -131, -64], "600 K": [-610, -414, -232, -100], "900 K": [-659, -484, -293, -124]}}, "conductivity_over_relaxation_time_1e18_per_ohm_m_s": {"300 K": [0.066, 0.66, 6.4, 55], "600 K": [0.062, 0.62, 6.0, 55], "900 K": [0.064, 0.58, 5.8, 54]}, "conductivity_over_relaxation_time_by_axis_1e18_per_ohm_m_s": {"a": {"300 K": [0.013, 0.12, 1.0, 1.9], "600 K": [0.0084, 0.082, 0.68, 1.8], "900 K": [0.006, 0.053, 0.46, 1.6]}, "c": {"300 K": [0.17, 1.7, 17, 160], "600 K": [0.17, 1.7, 17, 160], "900 K": [0.18, 1.6, 16, 160]}}, "undoped_seebeck_coefficient_microvolt_per_K": {"600 K": -787, "900 K": -593}, "undoped_seebeck_coefficient_with_scattering_by_density_of_states_microvolt_per_K": {"600 K": -944, "900 K": -661}, "undoped_seebeck_coefficient_by_axis_microvolt_per_K": {"a": {"600 K": -543, "900 K": -371}, "c": {"600 K": -814, "900 K": -609}}, "undoped_conductivity_over_relaxation_time_1e18_per_ohm_m_s": {"600 K": 0.00029, "900 K": 0.021}, "undoped_conductivity_over_relaxation_time_by_axis_1e18_per_ohm_m_s": {"a": {"600 K": 4.3e-05, "900 K": 0.0021}, "c": {"600 K": 0.00078, "900 K": 0.058}}, "undoped_carriers_of_each_sign_per_cm3": {"600 K": 4000000000000000.0, "900 K": 3.2e+17}, "fermi_level_above_the_conduction_band_bottom_eV": {"300 K": [-0.08, -0.01, 0.08, 0.27], "600 K": [-0.22, -0.1, 0.04, 0.26], "900 K": [-0.38, -0.21, -0.02, 0.24]}, "conductivity_mass_in_electron_masses": {"300 K": [0.43, 0.43, 0.44, 0.51], "600 K": [0.45, 0.46, 0.47, 0.52], "900 K": [0.48, 0.48, 0.49, 0.53]}, "seebeck_mass_in_electron_masses": {"300 K": [0.91, 0.92, 1.0, 2.1], "600 K": [1.2, 1.2, 1.3, 1.8], "900 K": [1.4, 1.4, 1.4, 1.5]}, "highest_power_factor_over_relaxation_time_1e10_W_per_m_K2_s": {"300 K": 22, "600 K": 53, "900 K": 83}, "doping_at_that_power_factor_per_cm3": {"300 K": 1e+21, "600 K": 8e+20, "900 K": 7e+20}, "seebeck_coefficient_at_that_power_factor_microvolt_per_K": {"300 K": -64, "600 K": -110, "900 K": -144}, "with_a_coefficient_of_at_least_100_microvolt_per_K": {"highest_power_factor_over_relaxation_time_1e10_W_per_m_K2_s": {"300 K": 11}, "doping_at_that_power_factor_per_cm3": {"300 K": 2e+20}, "seebeck_coefficient_at_that_power_factor_microvolt_per_K": {"300 K": -101}}, "gap_of_these_bands_eV": 1.1}, "structure": {"cell": {"a": 9.272, "c": 6.145}, "sites": [["Rb", "3f", 0.3134, 0, 0], ["Rb", "3g", 0.6479, 0, 0.5], ["Se", "2e", 0, 0, 0.3045], ["Se", "4h", "1/3", "2/3", 0.1969]], "relaxed_in": "r²SCAN+rVV10", "starting_structure": "a calculated one from the Materials Project"}, "ground_state": {"method": "r²SCAN+rVV10", "program": "dft", "energy_above_hull_meV_per_atom": 14, "magnetic_order": "none"}, "notes_on_the_results": {"notes": ["The undoped crystal's own electrons and holes change the coefficient by 10 μV/K or more up to 10¹⁸ per cm³ at 900 K, and the second set's often at heavier doping and lower temperature too. Those values hang on the gap, and on giving electrons and holes the same relaxation time. r²SCAN usually makes a gap too narrow. HSE06 gives these bands a gap of 1.74 eV.", "The bands have a gap of 1.10 eV, against a gap of 1.22 eV without spin–orbit coupling.", "Within 0.3 eV of their bottom, the conduction bands have minima at A (one valley), at A (one valley, 0.21 eV higher), at H (2 valleys, in one spin–orbit branch, 0.23 eV higher) and at L (one valley, 0.27 eV higher). Valleys with a barrier of under 15 meV between them count as one. Where the coupling parts the spins, a valley that is named for a point may lie beside it. Where two bands cross, the interpolation can make the crossing look like a valley.", "The sums count the calculated bands' states within 1.2 eV of the band edges, with BoltzTraP2's limit on the Fermi function's argument (fd._FD_XMAX) set to 60. For the second set, our script finds the mean squared velocity at each energy in bins of 0.005 meV, on up to eight randomly shifted k-meshes.", "BoltzTraP2 interpolated the bands from 218 k-points that symmetry leaves distinct, and misses further points near the edges by about 1 meV. The crystal's lattice planes lie up to 8.0 Å apart, so each k-point near a band edge was put on a line of 16 across the zone, at right angles to those planes. As a check, the sums were repeated with lines of half as many, with other random shifts. That changes the given tables of Seebeck coefficients and conductivities by 3% or less, with a coefficient's size taken as at least 86 μV/K and at most 500.", "The undoped values hang on the gap, and the coefficient above all on the assumption that electrons and holes have the same relaxation time. At 600 K they hold only for a perfect crystal, since a real one's defects can outnumber so few carriers. At 300 K so few carriers cross the gap that they aren't given.", "The values without an axis are for grains of all orientations side by side. It can conduct under 5% as well in the plane of a and b as it does at best, so the coefficient there is of little use, and a few carriers of the other sign can set it.", "The highest power factor is sought among the dopings of 10¹⁷ to 10²¹ per cm³ that give the coefficient the carriers' own sign, and leave the Fermi level within 0.5 eV of the gap. At 300 K its coefficient is under 100 μV/K in size, so the carriers' own conduction of heat would leave a poor thermoelectric.", "The remaining notes are on the crystal's structure and ground state.", "The crystal lies 14 meV per atom above another structure of this formula, one built by analogy with a form of RbTe, in space group Pbam."]}, "run_times": {"this_property": ["r²SCAN single point, 2 runs (12 atoms): 17 s (36 k-points) and 27 s (96 k-points) on 4 vCPUs (AMD EPYC).", "r²SCAN single point with band energies (12 atoms, 36 k-points, bands at 44 k-points): 20 s on 16 vCPUs (AMD EPYC).", "r²SCAN single point with band energies, 2 runs (12 atoms, 36 k-points): 22 s (bands at 6 k-points) and 25 s (bands at 12 k-points) on 4 vCPUs (AMD EPYC).", "r²SCAN+SOC single point with band energies, 3 runs (12 atoms, 36 k-points): from 18 s (bands at 16 k-points) to 88 s (bands at 72 k-points) on 16 vCPUs, summing to 3.1 min.", "r²SCAN+SOC single point with band energies (12 atoms, 36 k-points, bands at 114 k-points): 3.8 min on 16 vCPUs (Intel Xeon).", "BoltzTraP2, band interpolation and Boltzmann transport, 2 runs (12 atoms, 18 bands): 14 s (155 irreducible k-points) and 16 s (218 irreducible k-points) on 4 vCPUs (AMD EPYC).", "BoltzTraP2, band interpolation and search for valleys (12 atoms, 18 bands, 110 irreducible k-points): 3 s on 4 vCPUs (AMD EPYC).", "Together these used 2.1 vCPU-hours."]}}